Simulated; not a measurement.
{"material": "Ru(0001) on ZrO₂(110) (polar orthorhombic hafnia structure)", "family": "metal films on oxides and halides", "design": {"metal": "Ru(0001)", "substrate": "o-ZrO2(110)"}, "interface": "Ru(0001) on ZrO₂(110) (polar orthorhombic hafnia structure)", "metal_structure": "hcp", "model": "A clean film on a clean face, at 0 K. It is strained to a common cell with at least six of its atoms to a layer, and never to a smaller one or a multiple of that, even where the two lattices match, so it usually meets the face at many different sites. The work of adhesion is the work to part them, or twice the metal's surface energy if that is less. The contact angle follows from it by the Young–Dupré equation.", "method": "r²SCAN+rVV10 with PAW at 450 eV, in the DFT code. The learned potential PET-MAD searched for the face's reconstruction and the film's placing, and DFT relaxed the lowest that it found, with the ceramic's lower half held and the film's outer layers rigid. There is no dipole correction. Each material's crystal and surface energy, and an insulator's band edges, were calculated once beforehand, and aren't among this design's timed runs.", "check_against_measurements": {"summary": "The work of adhesion was compared with published wetting, mostly read at second hand (Harding 1970, Ogino 1973, Li 1992, Gladkikh 2015, and others). Nearly all is of liquid drops, whose works were divided by 0.78, the median ratio of the liquids' measured tensions to the calculated surface energies. On 46 pairs, changes were 0.73 J/m² off, against 0.84 for predicting none, but changes of substrate alone were no better than predicting none, and Fe, Co and Ni on silica came out about 1 J/m² too low. So the least change is supported only for a change of metal. A single contact angle, fitted to all pairs, does better, at 0.60. Pairs that reacted in the laboratory were left out, though some are allowed here, such as Ti on MgO. The angle was not scored, and the height and the barrier are unchecked. Three pairs that were found later, on Y₂O₃ and BaTiO₃, were missed by 0.4 to 0.6 J/m², and leave those figures nearly as they are. Only 16 of the listed crystals were compared, so the rest are unchecked, as are films of Sb, Bi and compounds.", "properties": {"work of adhesion": {"bar": "missed, with an error in a change of 0.73 J/m² where at most 0.45 was allowed, and 73% of signs right where 80% were needed", "least_change_taken_as_resolved": "0.8 J/m²"}}, "failed": {"a work of adhesion's change between two substrates": "an error in a change of 0.68 J/m², against a bar of 0.45 and 0.60 for predicting no change"}}, "caution": "Some of these results are doubtful; see the notes after them.", "work_of_adhesion_J_per_m2": 1.94, "work_to_part_J_per_m2": 1.94, "work_to_part_before_sides_relax_J_per_m2": 2.58, "work_to_part_by_PET_MAD_J_per_m2": 1.35, "given_back_as_sides_relax_J_per_m2": {"film": 0.12, "ceramic": 0.51}, "contact_angle_degrees": 114, "metal_surface_energy_J_per_m2": 3.24, "ceramic_surface_energy_mean_of_both_faces_J_per_m2": 1.87, "first_layer_above_highest_ceramic_atom_angstrom": 1.87, "first_layer_to_nearest_ceramic_atom": {"Ru–O": {"least_angstrom": 2.06, "mean_angstrom": 2.62, "film_atoms": 12, "film_atoms_near_the_least": 7, "near_means_within_angstrom": 0.35}, "Ru–Zr": {"least_angstrom": 2.7, "mean_angstrom": 3.11, "film_atoms": 12, "film_atoms_near_the_least": 4, "near_means_within_angstrom": 0.35}}, "in_the_top_angstrom_of_a_cell_of_the_bare_face": "4 O and 2 Zr", "area_angstrom2": 74.3, "film_principal_strains": [0.0434, -0.0569], "angle_as_laid_between_film_shortest_in_plane_bond_and_face_shortest_repeat_degrees": 0.0, "k_mesh": [5, 2, 1], "electron_barrier_with_HSE06_edges_eV": 2.3, "ceramic_HSE06_gap_on_its_mesh_eV": 5.52, "barrier_range_over_the_middle_atoms_eV": 0.5, "barrier_definition": "The bulk's HSE06 conduction edge, lined up on the electrostatic potential at the slab's middle atoms, less the slab's r²SCAN+rVV10 Fermi level. The range is the span of those atoms' line-ups. That span is between single sites of a thin, relaxed slab, and isn't the mean's error. In 173 test designs the innermost atoms alone moved the mean by at most about 0.25 eV.", "bulk_HSE06_and_r2SCAN_edges_seconds_on_16_CPUs": 137, "crystals": ["ZrO₂ is indexed in Pca21, with a = 5.271 Å, b = 5.061 Å, c = 5.084 Å, as DFT relaxed it. It started from the Materials Project's entry mp-556605, which PET-MAD relaxed first."], "structure_relaxed_by_PET_MAD": {"cell_angstrom": [[0.0, 5.084, 0.0], [-14.615, 0.0, 0.0], [0.0, 0.0, 29.008]], "elements": ["O", "O", "O", "O", "O", "O", "Zr", "Zr", "Zr", "Zr", "O", "O", "O", "O", "Zr", "Zr", "Zr", "Zr", "O", "O", "O", "O", "O", "O", "O", "O", "O", "O", "O", "O", "Zr", "Zr", "Zr", "Zr", "O", "O", "O", "O", "Zr", "Zr", "Zr", "Zr", "O", "O", "O", "O", "O", "O", "O", "O", "O", "O", "O", "O", "Zr", "Zr", "Zr", "Zr", "O", "O", "O", "O", "Zr", "Zr", "Zr", "Zr", "O", "O", "O", "O", "O", "O", "Ru", "Ru", "Ru", "Ru", "Ru", "Ru", "Ru", "Ru", "Ru", "Ru", "Ru", "Ru", "Ru", "Ru", "Ru", "Ru", "Ru", "Ru", "Ru", "Ru", "Ru", "Ru", "Ru", "Ru", "Ru", "Ru", "Ru", "Ru", "Ru", "Ru", "Ru", "Ru", "Ru", "Ru", "Ru", "Ru", "Ru", "Ru", "Ru", "Ru", "Ru", "Ru", "Ru", "Ru", "Ru", "Ru", "Ru", "Ru"], "positions_angstrom": [[-2.486, 1.207, 5.5], [-9.794, 1.207, 5.5], [-6.895, 3.432, 5.522], [-14.202, 3.432, 5.522], [-2.376, 3.839, 5.686], [-9.684, 3.839, 5.686], [-4.077, 0.016, 5.941], [-11.385, 0.016, 5.941], [-0.707, 5.009, 5.969], [-8.015, 5.009, 5.969], [-5.995, 0.846, 6.035], [-13.302, 0.846, 6.035], [-4.48, 3.279, 6.818], [-11.787, 3.279, 6.818], [-2.503, 2.534, 7.251], [-9.81, 2.534, 7.251], [-6.332, 2.565, 7.267], [-13.64, 2.565, 7.267], [-0.806, 1.271, 7.598], [-8.114, 1.271, 7.598], [-3.681, 0.742, 7.717], [-10.989, 0.742, 7.717], [-0.748, 3.832, 7.718], [-8.056, 3.832, 7.718], [-5.965, 1.264, 9.092], [-13.272, 1.264, 9.092], [-3.103, 3.255, 9.13], [-10.411, 3.255, 9.13], [-5.863, 3.813, 9.201], [-13.171, 3.813, 9.201], [-0.378, 0.022, 9.422], [-7.686, 0.022, 9.422], [-4.197, 5.067, 9.591], [-11.505, 5.067, 9.591], [-2.206, 0.711, 10.001], [-9.514, 0.711, 10.001], [-0.689, 3.259, 10.467], [-8.001, 3.245, 10.478], [-6.024, 2.531, 10.884], [-13.345, 2.546, 10.895], [-2.506, 2.556, 11.036], [-9.825, 2.53, 11.043], [-4.354, 1.258, 11.277], [-11.677, 1.261, 11.272], [-7.118, 0.694, 11.35], [-14.422, 0.748, 11.347], [-4.247, 3.799, 11.361], [-11.542, 3.81, 11.375], [-2.169, 1.318, 12.775], [-9.543, 1.202, 12.802], [-6.589, 3.171, 12.775], [-13.874, 3.357, 12.768], [-2.053, 3.848, 12.838], [-9.369, 3.756, 12.852], [-3.846, -0.012, 13.066], [-11.224, -0.05, 13.094], [-0.402, 5.152, 13.202], [-7.673, 4.948, 13.134], [-5.688, 0.58, 13.683], [-12.995, 0.741, 13.738], [-4.218, 3.223, 14.149], [-11.465, 3.25, 14.171], [-2.244, 2.578, 14.583], [-9.496, 2.41, 14.552], [-6.05, 2.35, 14.636], [-13.388, 2.608, 14.625], [-0.525, 1.426, 14.844], [-7.867, 1.043, 14.823], [-3.149, 0.663, 14.967], [-10.579, 0.696, 15.22], [-0.491, 3.925, 14.967], [-7.76, 3.532, 14.982], [-0.567, 4.276, 17.039], [-0.518, 6.801, 17.04], [-3.056, 5.65, 17.003], [-5.443, 4.408, 17.187], [-3.116, 8.214, 17.186], [-5.42, 6.942, 17.233], [-7.837, 5.752, 17.036], [-10.334, 4.398, 17.057], [-7.843, 8.311, 17.063], [-10.432, 6.882, 17.101], [-12.764, 5.618, 17.187], [-12.737, 8.19, 17.212], [0.266, 5.609, 19.179], [0.264, 8.156, 19.184], [-2.13, 6.909, 19.166], [-4.515, 5.656, 19.25], [-2.129, 4.389, 19.169], [-4.587, 8.208, 19.295], [-7.052, 6.961, 19.194], [-9.432, 5.653, 19.161], [-7.035, 4.425, 19.19], [-9.459, 8.2, 19.145], [-11.874, 6.918, 19.266], [-11.832, 4.377, 19.26], [-0.543, 4.382, 21.38], [-0.543, 6.924, 21.38], [-2.979, 5.653, 21.38], [-5.415, 4.382, 21.38], [-2.979, 8.195, 21.38], [-5.415, 6.924, 21.38], [-7.851, 5.653, 21.38], [-10.287, 4.382, 21.38], [-7.851, 8.195, 21.38], [-10.287, 6.924, 21.38], [-12.722, 5.653, 21.38], [-12.722, 8.195, 21.38], [0.269, 5.653, 23.508], [0.269, 8.195, 23.508], [-2.167, 6.924, 23.508], [-4.603, 5.653, 23.508], [-2.167, 4.382, 23.508], [-4.603, 8.195, 23.508], [-7.039, 6.924, 23.508], [-9.475, 5.653, 23.508], [-7.039, 4.382, 23.508], [-9.475, 8.195, 23.508], [-11.911, 6.924, 23.508], [-11.911, 4.382, 23.508]]}, "structure_relaxed_by_DFT": {"cell_angstrom": [[0.0, 5.084, 0.0], [-14.615, 0.0, 0.0], [0.0, 0.0, 29.008]], "elements": ["O", "O", "O", "O", "O", "O", "Zr", "Zr", "Zr", "Zr", "O", "O", "O", "O", "Zr", "Zr", "Zr", "Zr", "O", "O", "O", "O", "O", "O", "O", "O", "O", "O", "O", "O", "Zr", "Zr", "Zr", "Zr", "O", "O", "O", "O", "Zr", "Zr", "Zr", "Zr", "O", "O", "O", "O", "O", "O", "O", "O", "O", "O", "O", "O", "Zr", "Zr", "Zr", "Zr", "O", "O", "O", "O", "Zr", "Zr", "Zr", "Zr", "O", "O", "O", "O", "O", "O", "Ru", "Ru", "Ru", "Ru", "Ru", "Ru", "Ru", "Ru", "Ru", "Ru", "Ru", "Ru", "Ru", "Ru", "Ru", "Ru", "Ru", "Ru", "Ru", "Ru", "Ru", "Ru", "Ru", "Ru", "Ru", "Ru", "Ru", "Ru", "Ru", "Ru", "Ru", "Ru", "Ru", "Ru", "Ru", "Ru", "Ru", "Ru", "Ru", "Ru", "Ru", "Ru", "Ru", "Ru", "Ru", "Ru", "Ru", "Ru"], "positions_angstrom": [[-2.486, 1.207, 5.5], [-9.794, 1.207, 5.5], [-6.895, 3.432, 5.522], [-14.202, 3.432, 5.522], [-2.376, 3.839, 5.686], [-9.684, 3.839, 5.686], [-4.077, 0.016, 5.941], [-11.385, 0.016, 5.941], [-0.707, 5.009, 5.969], [-8.015, 5.009, 5.969], [-5.995, 0.846, 6.035], [-13.302, 0.846, 6.035], [-4.48, 3.279, 6.818], [-11.787, 3.279, 6.818], [-2.503, 2.534, 7.251], [-9.81, 2.534, 7.251], [-6.332, 2.565, 7.267], [-13.64, 2.565, 7.267], [-0.806, 1.271, 7.598], [-8.114, 1.271, 7.598], [-3.681, 0.742, 7.717], [-10.989, 0.742, 7.717], [-0.748, 3.832, 7.718], [-8.056, 3.832, 7.718], [-5.965, 1.264, 9.092], [-13.272, 1.264, 9.092], [-3.103, 3.255, 9.13], [-10.411, 3.255, 9.13], [-5.863, 3.813, 9.201], [-13.171, 3.813, 9.201], [-0.378, 0.022, 9.422], [-7.686, 0.022, 9.422], [-4.197, 5.067, 9.591], [-11.505, 5.067, 9.591], [-2.206, 0.711, 10.001], [-9.514, 0.711, 10.001], [-0.689, 3.25, 10.442], [-8.005, 3.242, 10.458], [-6.026, 2.531, 10.886], [-13.348, 2.546, 10.898], [-2.508, 2.562, 11.043], [-9.823, 2.528, 11.054], [-4.357, 1.264, 11.268], [-11.681, 1.265, 11.264], [-7.12, 0.696, 11.342], [-14.415, 0.746, 11.338], [-4.25, 3.805, 11.347], [-11.531, 3.814, 11.367], [-2.155, 1.314, 12.746], [-9.55, 1.193, 12.794], [-6.599, 3.169, 12.754], [-13.862, 3.376, 12.746], [-2.038, 3.844, 12.806], [-9.357, 3.749, 12.847], [-3.839, -0.018, 13.063], [-11.23, -0.062, 13.099], [-0.406, 5.151, 13.201], [-7.67, 4.949, 13.137], [-5.687, 0.558, 13.683], [-12.987, 0.73, 13.757], [-4.21, 3.197, 14.077], [-11.457, 3.234, 14.146], [-2.25, 2.572, 14.562], [-9.49, 2.413, 14.541], [-6.035, 2.346, 14.612], [-13.397, 2.615, 14.612], [-0.523, 1.423, 14.838], [-7.867, 1.052, 14.809], [-3.118, 0.634, 14.929], [-10.555, 0.688, 15.227], [-0.511, 3.914, 14.947], [-7.749, 3.54, 14.975], [-0.566, 4.273, 17.034], [-0.522, 6.804, 17.046], [-3.042, 5.638, 16.986], [-5.419, 4.404, 17.157], [-3.086, 8.196, 17.169], [-5.376, 6.928, 17.193], [-7.828, 5.739, 17.024], [-10.272, 4.399, 17.038], [-7.816, 8.296, 17.064], [-10.445, 6.856, 17.094], [-12.746, 5.604, 17.15], [-12.723, 8.184, 17.176], [0.302, 5.606, 19.139], [0.296, 8.157, 19.144], [-2.126, 6.911, 19.149], [-4.539, 5.647, 19.213], [-2.13, 4.377, 19.155], [-4.568, 8.19, 19.251], [-7.01, 6.946, 19.154], [-9.422, 5.644, 19.141], [-7.012, 4.414, 19.146], [-9.454, 8.19, 19.122], [-11.895, 6.916, 19.225], [-11.825, 4.365, 19.214], [-0.542, 4.374, 21.308], [-0.542, 6.916, 21.308], [-2.978, 5.645, 21.308], [-5.414, 4.374, 21.308], [-2.978, 8.187, 21.308], [-5.414, 6.916, 21.308], [-7.85, 5.645, 21.308], [-10.286, 4.374, 21.308], [-7.85, 8.187, 21.308], [-10.286, 6.916, 21.308], [-12.722, 5.645, 21.308], [-12.722, 8.187, 21.308], [0.27, 5.645, 23.436], [0.27, 8.187, 23.436], [-2.166, 6.916, 23.436], [-4.602, 5.645, 23.436], [-2.166, 4.374, 23.436], [-4.602, 8.187, 23.436], [-7.038, 6.916, 23.436], [-9.474, 5.645, 23.436], [-7.038, 4.374, 23.436], [-9.474, 8.187, 23.436], [-11.91, 6.916, 23.436], [-11.91, 4.374, 23.436]]}, "notes_on_the_results": {"warnings": ["The ceramic's top, from which the height is taken, is at its highest O, and 0.27 Å above the bare face's. Of the atoms in its outer 1 Å, 1 of 8 O has risen by 0.29 Å and 2 of 8 O have sunk by 0.28 to 0.35 Å. The rest have kept their heights within 0.1 Å."]}, "run_times": ["search of a film's placings with PET-MAD (120 atoms): 97 s on 16 vCPUs (AMD EPYC).", "r²SCAN+rVV10 relaxation of a slab, 5 runs (48 to 120 atoms): 36 to 366 s each on 16 vCPUs (AMD EPYC).", "r²SCAN+rVV10 levels of a slab (120 atoms): 79 s on 16 vCPUs (AMD EPYC)."]}